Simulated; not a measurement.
{"formula": "NaCaBeSi2O6F", "space_group": "P2_12_12_1", "property": "Bader charges", "method": {"name": "r²SCAN, with Bader's analysis of the density", "program": "our DFT code", "known_error": "In our tests on over 100 crystals, our DFT code's and VASP's mean charges of an element differed by 0.01 e in the median, and by about 0.3 e at most, in perchlorates, where our DFT code's match a calculation with all the electrons."}, "notes": ["Sites are numbered by element in the order of the structure's list, and are given only where an element's atoms differ by 0.05 e or more.", "A Bader charge is not an oxidation state: in a salt it's usually smaller, and in an alloy it also counts how the atoms share the space.", "Our own script averages the atoms' charges, and gives any maximum of the density on a bond between two like atoms of a non-metal or metalloid to those atoms.", "The remaining notes are on the crystal's structure and ground state.", "The gap in r²SCAN is typically 20 to 30% too narrow, by our tests."], "structure": {"cell": {"a": 7.38, "b": 7.401, "c": 9.941}, "sites": [["Na", "4a", 0.1054, 0.183, 0.2454], ["Ca", "4a", 0.0781, 0.1452, 0.7609], ["Be", "4a", 0.1206, 0.8589, 0.5332], ["Si", "4a", 0.0984, 0.8579, 0.0242], ["Si", "4a", 0.2349, 0.4907, 0.9998], ["O", "4a", 0.0784, 0.4119, 0.903], ["O", "4a", 0.0906, 0.8546, 0.8643], ["O", "4a", 0.1011, 0.4141, 0.4107], ["O", "4a", 0.1458, 0.657, 0.0904], ["O", "4a", 0.1779, 0.6622, 0.5949], ["O", "4a", 0.244, 0.992, 0.0901], ["F", "4a", 0.1232, 0.8519, 0.3738]], "relaxed_in": "r²SCAN", "starting_structure": "a measured one from the Crystallography Open Database"}, "values": {"mean_charges_e": {"Na": 0.9, "Ca": 1.66, "Be": 1.77, "Si": 3.32, "O": -1.68, "F": -0.91}, "charges_of_unlike_sites_e": {"O1": -1.67, "O2": -1.63, "O3": -1.7, "O4": -1.7, "O5": -1.68, "O6": -1.68}, "mean_basin_volumes_Å3": {"Na": 8.3, "Ca": 11.8, "Be": 1.3, "Si": 2.8, "O": 15.6, "F": 15.1}}, "ground_state": {"method": "r²SCAN", "program": "our DFT code", "energy_above_hull_meV_per_atom": 0, "magnetic_order": "none"}, "run_times": {"this_property": ["Our DFT code, r²SCAN single point with Bader charges (48 atoms, 72 k-points): 33 s on 16 vCPUs (AMD EPYC)."]}}